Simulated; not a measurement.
{"formula": "BaTaVO6", "space_group": "P3", "property": "electronic permittivity and Born charges", "method": {"name": "HSE06 perturbation theory, with the ions held, on the structure from r²SCAN", "program": "dft", "known_error": "In our tests of HSE06 on 19 crystals without moments, the electronic permittivity was typically 2% from the measured one, and at worst 35% too low."}, "notes": ["The indices and the reflectance, at normal incidence, hold well below the gap and above the vibrations, and the polarisability is by Clausius and Mossotti's relation. A single permittivity is a mean over directions, and the single index and the reflectance follow from the mean electronic permittivity. The principal indices are listed lowest first, and the birefringence is their spread.", "Tensors have x along a and y in the plane of a and b, and a Born tensor is that of the atom at its site's listed position, with a row for each direction of the field. An element's sites are numbered in the structure's order.", "The structure's stability wasn't tested in HSE06.", "The values leave out spin–orbit coupling.", "The remaining notes are on the crystal's structure and ground state.", "In our tests on thirteen oxides of pentavalent V, the gap in r²SCAN was from 13% narrower than the measured one to 30% wider, and more often wider."], "values": {"electronic_permittivity": 3.94, "refractive_index": 1.98, "principal_refractive_indices": [1.765, 2.086, 2.086], "birefringence": 0.321, "reflectance_below_the_gap": 0.109, "electronic_polarisability_Å3_per_formula_unit": 15.7, "electronic_permittivity_tensor": [[4.35, 0, 0], [0, 4.35, 0], [0, 0, 3.12]], "born_charges_e": [{"site": "Ba", "mean": 2.95, "tensor": [[2.62, 0.18, 0], [-0.18, 2.62, 0], [0, 0, 3.61]]}, {"site": "Ta", "mean": 5.56, "tensor": [[7.09, -0.21, 0], [0.21, 7.09, 0], [0, 0, 2.5]]}, {"site": "V", "mean": 5.21, "tensor": [[6.36, -0.27, 0], [0.27, 6.36, 0], [0, 0, 2.92]]}, {"site": "O1", "mean": -2.3, "tensor": [[-1.52, 0.27, -0.64], [0.18, -3.85, 0.01], [-0.61, -0.08, -1.53]]}, {"site": "O2", "mean": -2.27, "tensor": [[-3.7, 0.98, 0.6], [0.88, -1.65, 0.32], [0.51, 0.32, -1.47]]}]}, "structure": {"cell": {"a": 5.196, "c": 5.696}, "sites": [["Ba", "1a", 0, 0, 0], ["Ta", "1b", "1/3", "2/3", 0.4582], ["V", "1c", "2/3", "1/3", 0.5405], ["O", "3d", 0.398, 0.0158, 0.3049], ["O", "3d", 0.4083, 0.3977, 0.6917]], "relaxed_in": "r²SCAN", "starting_structure": "a calculated one from the Alexandria database"}, "ground_state": {"method": "r²SCAN", "program": "dft", "energy_above_hull_meV_per_atom": 78, "magnetic_order": "none"}, "run_times": {"this_property": ["HSE06 single point (9 atoms, 36 k-points): 8 s on 16 vCPUs (Intel Xeon).", "HSE06 DFPT permittivity and Born charges with their ground state (9 atoms, 36 k-points, further k-points of its own for the field's response): 48 s on 16 vCPUs (Intel Xeon).", "Together these used 15 vCPU-minutes."]}}